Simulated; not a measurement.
{"series": "Core levels after adsorption of the compounds M(NMe2)4 on amorphous HfO₂ with 6.7 OH per nm²", "what_changes": "the central atom M", "about": "These values are gathered from the members' own records, and the series may have further members that aren't given here. A pair of members is compared in the methods that have both. The methods disagree on it if two put it in opposite orders, each by more than any stated margin, and it's otherwise too close to tell if one is within that margin. Signs are counted likewise. A percentage is null where the mean size is within the margin. Agreement between methods doesn't show that they're right.", "quantities": [{"quantity": "shift of the named atom's line from the free molecule's, in eV", "methods_and_checks": ["Plane-wave PAW DFT in VASP 6.6.1, as the difference of total energies with and without a core hole, corrected on a surface for the hole's periodic images. Each functional takes the same structure, which r²SCAN+rVV10 in our DFT code relaxed, mostly from a learned potential's proposal. Each element's binding energies are tied to one measured line, so the functionals' agreement on their size shows little, and it's their changes between members that test them. The runs have a frozen core, and on our test molecules r²SCAN's 2p shifts of Al, Si, P and S were on average 6 to 7% larger than all-electron PySCF's, by up to 0.6 eV, and some metals' were off by as large a share or more. A small shift whose initial- and final-state parts nearly cancel can be off by a larger one. A member with unlike atoms of an element gives the sort that its note names. Unless the quantity names an element, that atom can be of another element from one member to the next, as the one that binds comes first. Outside metals each face has its own zero, its vacuum level, so a change of binding energy between faces includes that of their potentials, and spectra wouldn't show it as it stands. Members can differ in their site and coverage, and their own records have the known errors."], "members": [{"member": "Zr(NMe2)4", "note": "3d5/2 of Zr in Zr(NMe2)4, bonded to 4 N, and to O of the surface; counted from free Zr(NMe2)4's Zr bonded to 4 N; its sort is unchecked against measurements", "r²SCAN": -0.04, "HSE06": 0.01, "PBEsol": -0.09}, {"member": "Mo(NMe2)4", "note": "3d5/2 of Mo in Mo(NMe2)4, bonded to 4 N, and to 2 O of the surface; counted from free Mo(NMe2)4's Mo bonded to 4 N; its own record has a doubt; its sort is unchecked against measurements", "r²SCAN": -0.01, "HSE06": 0.02, "PBEsol": -0.08}, {"member": "Sn(NMe2)4", "note": "3d5/2 of Sn in Sn(NMe2)4, bonded to 4 N, and to O of the surface; counted from free Sn(NMe2)4's Sn bonded to 4 N; its sort is unchecked against measurements", "r²SCAN": -0.41, "HSE06": -0.35, "PBEsol": -0.49}, {"member": "Hf(NMe2)4", "note": "4f7/2 of Hf in Hf(NMe2)4, bonded to 4 N, and to O of the surface; counted from free Hf(NMe2)4's Hf bonded to 4 N; its sort is unchecked against measurements", "r²SCAN": -0.11, "HSE06": -0.07, "PBEsol": -0.17}], "agreement": {"margin": 0.1, "all methods": {"on_each_member's_sign": {"agree": 1, "disagree": 0, "too_close_to_tell": 3}, "on_each_pair's_order": {"agree": 3, "disagree": 0, "too_close_to_tell": 3}}, "HSE06 against r²SCAN": {"on_each_member's_sign": {"agree": 1, "disagree": 0, "too_close_to_tell": 3}, "on_each_pair's_order": {"agree": 3, "disagree": 0, "too_close_to_tell": 3}, "mean_difference": 0.045, "mean_absolute_difference_as_percent_of_the_mean_size": 31.6, "mean_absolute_difference_in_changes_between_members_as_percent_of_their_mean_size": 7.9}, "PBEsol against r²SCAN": {"on_each_member's_sign": {"agree": 2, "disagree": 0, "too_close_to_tell": 2}, "on_each_pair's_order": {"agree": 3, "disagree": 0, "too_close_to_tell": 3}, "mean_difference": -0.065, "mean_absolute_difference_as_percent_of_the_mean_size": 45.6, "mean_absolute_difference_in_changes_between_members_as_percent_of_their_mean_size": 7.9}}}, {"quantity": "N 1s binding energy from the clean face's vacuum level, in eV", "methods_and_checks": ["Plane-wave PAW DFT in VASP 6.6.1, as the difference of total energies with and without a core hole, corrected on a surface for the hole's periodic images. Each functional takes the same structure, which r²SCAN+rVV10 in our DFT code relaxed, mostly from a learned potential's proposal. Each element's binding energies are tied to one measured line, so the functionals' agreement on their size shows little, and it's their changes between members that test them. The runs have a frozen core, and on our test molecules r²SCAN's 2p shifts of Al, Si, P and S were on average 6 to 7% larger than all-electron PySCF's, by up to 0.6 eV, and some metals' were off by as large a share or more. A small shift whose initial- and final-state parts nearly cancel can be off by a larger one. A member with unlike atoms of an element gives the sort that its note names. Unless the quantity names an element, that atom can be of another element from one member to the next, as the one that binds comes first. Outside metals each face has its own zero, its vacuum level, so a change of binding energy between faces includes that of their potentials, and spectra wouldn't show it as it stands. Members can differ in their site and coverage, and their own records have the known errors."], "members": [{"member": "Zr(NMe2)4", "note": "1s of N in Zr(NMe2)4, bonded to 2 C and Zr, and to Hf of the surface; its sort is unchecked against measurements", "r²SCAN": 402.81, "HSE06": 402.96, "PBEsol": 402.93}, {"member": "Mo(NMe2)4", "note": "1s of N in Mo(NMe2)4, bonded to 2 C and Mo, and to Hf of the surface; its own record has a doubt; its sort is unchecked against measurements", "r²SCAN": 402.2, "HSE06": 402.31, "PBEsol": 402.36}, {"member": "Sn(NMe2)4", "note": "1s of N in Sn(NMe2)4, bonded to 2 C and Sn, and to Hf of the surface; its sort is unchecked against measurements", "r²SCAN": 403.24, "HSE06": 403.38, "PBEsol": 403.34}, {"member": "Hf(NMe2)4", "note": "1s of N in Hf(NMe2)4, bonded to 2 C and Hf, and to Hf of the surface; its sort is unchecked against measurements", "r²SCAN": 402.87, "HSE06": 403.01, "PBEsol": 402.98}], "agreement": {"margin": 0.1, "all methods": {"on_each_member's_sign": {"agree": 4, "disagree": 0}, "on_each_pair's_order": {"agree": 5, "disagree": 0, "too_close_to_tell": 1}}, "HSE06 against r²SCAN": {"on_each_member's_sign": {"agree": 4, "disagree": 0}, "on_each_pair's_order": {"agree": 5, "disagree": 0, "too_close_to_tell": 1}, "mean_difference": 0.135, "mean_absolute_difference_as_percent_of_the_mean_size": 0.0, "mean_absolute_difference_in_changes_between_members_as_percent_of_their_mean_size": 3.8}, "PBEsol against r²SCAN": {"on_each_member's_sign": {"agree": 4, "disagree": 0}, "on_each_pair's_order": {"agree": 5, "disagree": 0, "too_close_to_tell": 1}, "mean_difference": 0.123, "mean_absolute_difference_as_percent_of_the_mean_size": 0.0, "mean_absolute_difference_in_changes_between_members_as_percent_of_their_mean_size": 6.0}}}, {"quantity": "C 1s binding energy from the clean face's vacuum level, in eV", "methods_and_checks": ["Plane-wave PAW DFT in VASP 6.6.1, as the difference of total energies with and without a core hole, corrected on a surface for the hole's periodic images. Each functional takes the same structure, which r²SCAN+rVV10 in our DFT code relaxed, mostly from a learned potential's proposal. Each element's binding energies are tied to one measured line, so the functionals' agreement on their size shows little, and it's their changes between members that test them. The runs have a frozen core, and on our test molecules r²SCAN's 2p shifts of Al, Si, P and S were on average 6 to 7% larger than all-electron PySCF's, by up to 0.6 eV, and some metals' were off by as large a share or more. A small shift whose initial- and final-state parts nearly cancel can be off by a larger one. A member with unlike atoms of an element gives the sort that its note names. Unless the quantity names an element, that atom can be of another element from one member to the next, as the one that binds comes first. Outside metals each face has its own zero, its vacuum level, so a change of binding energy between faces includes that of their potentials, and spectra wouldn't show it as it stands. Members can differ in their site and coverage, and their own records have the known errors."], "members": [{"member": "Zr(NMe2)4", "note": "1s of C in Zr(NMe2)4, bonded to 3 H and N; its sort is unchecked against measurements", "r²SCAN": 290.34, "HSE06": 290.4, "PBEsol": 290.29}, {"member": "Mo(NMe2)4", "note": "1s of C in Mo(NMe2)4, bonded to 3 H and N; its own record has a doubt; its sort is unchecked against measurements", "r²SCAN": 289.96, "HSE06": 289.99, "PBEsol": 289.91}, {"member": "Sn(NMe2)4", "note": "1s of C in Sn(NMe2)4, bonded to 3 H and N; its sort is unchecked against measurements", "r²SCAN": 290.44, "HSE06": 290.52, "PBEsol": 290.39}, {"member": "Hf(NMe2)4", "note": "1s of C in Hf(NMe2)4, bonded to 3 H and N; its sort is unchecked against measurements", "r²SCAN": 290.29, "HSE06": 290.36, "PBEsol": 290.25}], "agreement": {"margin": 0.1, "all methods": {"on_each_member's_sign": {"agree": 4, "disagree": 0}, "on_each_pair's_order": {"agree": 4, "disagree": 0, "too_close_to_tell": 2}}, "HSE06 against r²SCAN": {"on_each_member's_sign": {"agree": 4, "disagree": 0}, "on_each_pair's_order": {"agree": 4, "disagree": 0, "too_close_to_tell": 2}, "mean_difference": 0.06, "mean_absolute_difference_as_percent_of_the_mean_size": 0.0, "mean_absolute_difference_in_changes_between_members_as_percent_of_their_mean_size": 10.7}, "PBEsol against r²SCAN": {"on_each_member's_sign": {"agree": 4, "disagree": 0}, "on_each_pair's_order": {"agree": 4, "disagree": 0, "too_close_to_tell": 2}, "mean_difference": -0.0475, "mean_absolute_difference_as_percent_of_the_mean_size": 0.0, "mean_absolute_difference_in_changes_between_members_as_percent_of_their_mean_size": 2.0}}}, {"quantity": "shift from the substrate's own line, of a surface atom that the species has changed, in eV", "methods_and_checks": ["Plane-wave PAW DFT in VASP 6.6.1, as the difference of total energies with and without a core hole, corrected on a surface for the hole's periodic images. Each functional takes the same structure, which r²SCAN+rVV10 in our DFT code relaxed, mostly from a learned potential's proposal. Each element's binding energies are tied to one measured line, so the functionals' agreement on their size shows little, and it's their changes between members that test them. The runs have a frozen core, and on our test molecules r²SCAN's 2p shifts of Al, Si, P and S were on average 6 to 7% larger than all-electron PySCF's, by up to 0.6 eV, and some metals' were off by as large a share or more. A small shift whose initial- and final-state parts nearly cancel can be off by a larger one. A member with unlike atoms of an element gives the sort that its note names. Unless the quantity names an element, that atom can be of another element from one member to the next, as the one that binds comes first. Outside metals each face has its own zero, its vacuum level, so a change of binding energy between faces includes that of their potentials, and spectra wouldn't show it as it stands. Members can differ in their site and coverage, and their own records have the known errors."], "members": [{"member": "Zr(NMe2)4", "note": "4f7/2 of surface Hf bonded to 6 O, and to N of the species; its sort is unchecked against measurements", "r²SCAN": 0.55, "HSE06": 0.63, "PBEsol": 0.47}, {"member": "Mo(NMe2)4", "note": "4f7/2 of surface Hf bonded to 6 O, and to N of the species; its own record has a doubt; its sort is unchecked against measurements. Its energy was slow to settle, probably as electrons drifted into a level that the hole pulls down, so every functional's value may include some or all of that transfer.", "HSE06": 0.45, "PBEsol": 0.23}, {"member": "Sn(NMe2)4", "note": "4f7/2 of surface Hf bonded to 6 O, and to N of the species; its sort is unchecked against measurements", "r²SCAN": 0.56, "HSE06": 0.63, "PBEsol": 0.48}, {"member": "Hf(NMe2)4", "note": "4f7/2 of surface Hf bonded to 6 O, and to N of the species; its sort is unchecked against measurements", "r²SCAN": 0.56, "HSE06": 0.64, "PBEsol": 0.48}]}]}